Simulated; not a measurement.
{"formula": "Cr3SnN", "space_group": "P-4m2", "property": "magnetocrystalline anisotropy and orbital moments", "method": {"name": "r²SCAN with spin–orbit coupling, in the projected form, by second variation, summed by tetrahedra, without the spins' canting", "program": "dft", "known_error": "On 20 ferromagnetic metals in our tests, given their measured structures and orders, it had the measured easy direction for 16 and the anisotropy constant within a factor of two for 10, but another order can reverse its sign. r²SCAN has no unique form for spins that can tilt. On 60 random magnets with small cells, in the DFT code but with smearing, older PAW data and coarser k-meshes, the spin–orbit part in its multicollinear form, which we trust less, differed from the projected form's by a median of 21%, and had the other sign for 6."}, "notes": ["The remaining notes are on the crystal's structure and ground state.", "A non-collinear magnetic order, of which none was calculated, may be lower.", "r²SCAN can give a metal moments that are too large, or that the real one lacks, and can choose the wrong order.", "r²SCAN's large moments on Cr made several metals' volumes over 5% too large in our tests.", "r²SCAN puts the magnetic metals Cr, Fe and Co too low in energy beside many of their compounds, so this crystal's energy above the hull may be too high."], "caution": "The crystal's structure or ground state is in some doubt; see the notes after the results.", "values": {"anisotropy_constant_MJ_per_m3": 0.38, "anisotropy_energy_meV_per_magnetic_atom": 0.055, "easy_axis": "c", "direction_is_clear_of_the_k_point_error": true, "orbital_moments_μB": {"spins along c": {"Cr2": -0.013, "Cr1": -0.002}, "spins along a": {"Cr2": -0.009, "Cr1": -0.014}}}, "structure": {"cell": {"a": 4.145, "c": 4.035}, "sites": [["Cr", "1a", 0, 0, 0], ["Cr", "2g", 0, 0.5, 0.4602], ["Sn", "1b", 0.5, 0.5, 0], ["N", "1d", 0, 0, 0.5]], "relaxed_in": "r²SCAN", "starting_structure": "a calculated one from the Materials Project"}, "ground_state": {"method": "r²SCAN", "program": "dft", "energy_above_hull_meV_per_atom": 103, "magnetic_order": "antiferromagnetic", "kind_of_order_is_decided_in_this_method": false}, "notes_on_the_results": {"notes": ["In the calculated order, spins are opposed in all of the Cr1–Cr2 pairs at 2.78 Å and in all of the Cr2–Cr2 pairs at 2.95 Å. An element's sites are numbered as they come in the structure. The real crystal's pattern can be another.", "Spin–orbit coupling is added to the collinear state by second variation. In r²SCAN the spin moments within atomic spheres are Cr2 ±2.69, Cr1 ±2.59 μB.", "The easy axis is c. Spins at right angles to it, along a, cost 0.055 meV per magnetic atom more, so K = 0.384 MJ/m³, to within about 0.027 from the k-points and how they are summed.", "In meV per magnetic atom, the energy along a less that along c is made of +0.0374 from spin–orbit coupling in second variation with smearing, +0.0031 from removing the smearing and +0.0148 from the dipolar fields between the atoms (without a sample's shape). Half the change in each element's spin–orbit energy is Cr +0.0119, Sn +0.0249, N +0.0008. That splits what two elements cause together equally between them, and would add up to the first part if second order were exact.", "Orbital moments are means over a site's atoms, projected on orthogonalised (Löwdin) atomic orbitals, in second variation, and positive where parallel to the atom's spin.", "The dipolar part is summed over the spin density of the run without spin–orbit coupling. It leaves out each atom's field on itself, taking an atom to be all the points that lie nearest to it. With touching spheres as the atoms, it would be +0.014 meV per magnetic atom, in place of +0.015.", "In its projected form, r²SCAN sees the spin density only along the direction that is being tested, so a tilt of the spins away from that direction has no exchange field. Symmetry lets the spins cant when they lie along some of these directions. The projected form leaves out the energy of that canting, which can exceed the whole anisotropy, and reverse its sign.", "The finest k-mesh has 3,240 points. The directions' energies are summed on it by tetrahedra, which have no smearing but converge more slowly with the k-mesh. The density, the spin and orbital moments and the elements' shares have a Gaussian smearing of 0.1 eV. The PAW data and the cutoff, of 561 eV, are the defaults of the DFT code.", "The anisotropy is for 0 K, and includes the dipolar energy. We haven't tested the orbital moments against measurements. The anisotropy belongs to the distorted crystal, and can be quite different in space group Pm-3m, with which the relaxation began.", "The remaining notes are on the crystal's structure and ground state.", "The crystal's relaxation began in space group Pm-3m with 5 atoms in the primitive cell, and didn't keep that symmetry.", "The magnetic order is undecided, since the lowest states are too close to rank with confidence."]}, "run_times": {"this_property": ["r²SCAN single point (10 atoms, 405 k-points, spin-polarised): 19 s on 4 vCPUs (Intel Xeon).", "NumPy and SciPy, dipolar sum over the spin density: 4 s on 4 vCPUs (Intel Xeon).", "r²SCAN single point with force-theorem magnetic anisotropy, continued from the converged state (10 atoms, 405 k-points, 3,240-point k-mesh for the non-self-consistent bands, spin-polarised): 5.6 min on 4 vCPUs (Intel Xeon).", "Together these used 24 vCPU-minutes."]}}